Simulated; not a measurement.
{"formula": "Hf4NbAl3", "space_group": "P4/mmm", "property": "relaxed structure and formation energy", "method": {"name": "r²SCAN", "program": "dft", "known_error": "On alloys and other crystals with few anions or none in our tests, it missed measured formation enthalpies by 0.05 eV per atom and volumes by 1.5% on average. Its competing phases and elements may have used any of our builds. Put on one zero, their energies agreed within 0.13 meV per atom in nine of ten, but about one magnetic run in fifty ended in another state."}, "notes": ["A learned potential took the relaxation's first steps, and DFT finished it. No distortion of lower symmetry was looked for, except any that an order of spins or orbitals brings, so the crystal may be unstable against one.", "The values with spin–orbit coupling rest on a further run, with no atom moved. All the others leave it out.", "The hull is built from a list of measured and predicted phases of these elements, in the same method. Most of those were relaxed by a learned potential and then loosely by DFT, which in a few left the potential's cell as it was.", "In our tests the cohesive energies of 22 transition metals missed by 0.4 eV per atom on average, and a compound carries its elements' errors in proportion.", "The states at the Fermi level are averaged over about 0.1 eV.", "A label such as Al1 counts that element's sites, in the structure's order.", "The formation energy is relative to hcp Hf, bcc Nb and fcc Al.", "Our list of phases has no other structure of this formula, so none was compared."], "caution": "Some of these results are doubtful; see the notes after them.", "values": {"formation_energy_eV_per_atom": -0.31, "energy_above_hull_meV_per_atom": 88, "cohesive_energy_eV_per_atom": 5.64, "band_gap_eV": 0.0, "states_at_fermi_level_per_eV_per_atom": 0.27, "unenhanced_sommerfeld_coefficient_mJ_per_K2_per_mol_of_atoms": 0.64, "density_g_per_cm3": 9.72, "volume_Å3_per_atom": 18.96, "magnetic_order": "none", "formation_energy_with_spin_orbit_eV_per_atom": -0.314, "band_gap_with_spin_orbit_eV": 0.0, "states_at_fermi_level_with_spin_orbit_per_eV_per_atom": 0.27, "dimensions_of_bonding": 3, "is_polar": false, "nearest_neighbours_Å": {"Hf–Al": 2.9, "Hf–Nb": 2.9}, "neighbours": {"Hf": "2 Nb at 2.90 Å, 6 Al (2 at 2.90 and 4 at 2.92 Å) and 6 Hf (1 at 3.33, 4 at 3.36 and 1 at 3.37 Å)", "Nb": "8 Hf at 2.90 Å and 6 Al (2 at 3.35 and 4 at 3.36 Å)", "Al1": "8 Hf at 2.92 Å, 2 Nb at 3.35 Å and 4 Al at 3.36 Å", "Al2": "8 Hf at 2.90 Å, 2 Al at 3.35 Å and 4 Nb at 3.36 Å", "Al3": "8 Hf at 2.92 Å"}, "lowest_mixture_of_other_formulas": [{"formula": "Hf4Al3", "space_group": "P6/mmm", "share_of_atoms": 0.438, "formation_energy_eV_per_atom": -0.446, "structure_is_from": "the Materials Project"}, {"formula": "Hf2Nb2Al3", "space_group": "P6/mmm", "share_of_atoms": 0.438, "formation_energy_eV_per_atom": -0.462, "structure_is_by_analogy": true}, {"formula": "Hf", "share_of_atoms": 0.125}], "energy_above_that_mixture_meV_per_atom": 88}, "structure": {"cell": {"a": 4.758, "c": 6.7}, "sites": [["Hf", "4i", 0, 0.5, 0.2485], ["Nb", "1a", 0, 0, 0], ["Al", "1b", 0, 0, 0.5], ["Al", "1c", 0.5, 0.5, 0], ["Al", "1d", 0.5, 0.5, 0.5]], "relaxed_in": "r²SCAN", "before_relaxation": {"source": "a calculated one from the Alexandria database", "space_group": "Pmma", "cell": {"a": 9.764, "b": 6.32, "c": 4.989}, "sites": [["Hf", "4g", 0, 0.2509, 0], ["Hf", "4k", 0.25, 0.2505, 0.4079], ["Nb", "2c", 0, 0, 0.5], ["Al", "2d", 0, 0.5, 0.5], ["Al", "2e", 0.25, 0, 0.8902], ["Al", "2f", 0.25, 0.5, 0.8967]]}}, "notes_on_the_results": {"notes": ["The crystal's relaxation moved far from the starting structure.", "The crystal's relaxation began in space group Pmma with 16 atoms in the primitive cell, and ended within 0.03 Å of the higher symmetry of space group P4/mmm.", "No lower state came from starting with parallel spins.", "Its electrons could fill whole bands, but these overlap the next by at least 0.70 eV."]}, "run_times": {"relaxation_and_ground_state": ["The learned potential PET-MAD, first guess at the structure, which DFT may not use (16 atoms): 20 s on 4 vCPUs (AMD EPYC).", "r²SCAN single point, 7 runs: from 8 s (8 atoms, 64 k-points, spin-polarised) to 38 s (16 atoms, 36 k-points, spin-polarised) on 4 vCPUs (Intel Xeon), summing to 2.0 min.", "r²SCAN single point, 2 runs (16 atoms, 108 k-points, spin-polarised, light settings): 16 to 19 s each on 16 vCPUs (Intel Xeon).", "r²SCAN relaxation, 3 runs (16 atoms): from 13 s (120 k-points, 4 steps) to 53 s (120 k-points, 9 steps) on 16 vCPUs (Intel Xeon), summing to 86 s.", "r²SCAN relaxation (8 atoms, 256 k-points, 5 steps): 22 s on 4 vCPUs (Intel Xeon).", "r²SCAN single point with band energies (8 atoms, 294 k-points, bands at 157 k-points): 15 s on 4 vCPUs (Intel Xeon).", "r²SCAN single point with density of states (8 atoms, 108 k-points, 864-point k-mesh for the density of states): 12 s on 4 vCPUs (Intel Xeon).", "r²SCAN+SOC single point with density of states (8 atoms, 108 k-points, 864-point k-mesh for the density of states): 21 s on 16 vCPUs (Intel Xeon).", "Together these used 50 vCPU-minutes."]}}